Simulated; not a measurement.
{"formula": "CrPd7Cu4", "space_group": "C2/m", "property": "orbital make-up of the electronic states", "method": {"name": "r²SCAN, with Löwdin's projections of the states", "program": "our DFT code", "known_error": "In our tests on 61 crystals, our DFT code and VASP agreed within 0.05 eV on a centre and 1 point on a share nine times in ten, but another choice of orbitals often changes a share by 10 to 60% of itself, and typically moves a centre by 0.1 eV, or by 0.3 for an early metal's d and 0.7 for a metal's p."}, "notes": ["Our DFT code projects the states on free atoms' orbitals, made orthogonal by Löwdin's method, and our own script averages over energy, so counts and shares are approximate.", "A shell's centre is the mean energy of the middle 80% of its filled states, over all its element's atoms, and its marks are the means around their 10% and 90% points. Its count includes its share of the bonds, so a formally empty shell has one too.", "Energies are from the Fermi level, and states are counted down to −12 eV, or −17 for Cr 3d. A shell may have gaps between its marks, so its centre is a mean and needn't be a level. Weight in a distant band can pull a mark far out, and the centre too.", "Densities of states are of both spins, and are converged to about 5%, except beside narrow peaks and in dips. Those at the Fermi level are averaged over about 0.1 eV, so beside a steep edge they take in its tail.", "The rest of the states lies in shells that aren't named, such as most elements' outer s, or in no orbital, as between the atoms. Most metals' empty p shells aren't projected on, so their neighbours' counts and shares take in part of that weight.", "The remaining notes are on the crystal's structure and ground state.", "r²SCAN puts the magnetic metals Cr, Fe and Co too low in energy beside many of their compounds, so one that has been made can seem unstable, most of all where that element is among its competing phases.", "r²SCAN can give a metal moments that are too large, or that the real one lacks, and can choose the wrong order."], "values": {"filled_shells": {"Cr 3d": {"electrons_per_atom": 4.8, "centre_eV": -1.88, "lower_mark_eV": -4.4, "upper_mark_eV": -0.3}, "Pd 4d": {"electrons_per_atom": 9.4, "centre_eV": -2.61, "lower_mark_eV": -4.5, "upper_mark_eV": -0.6}, "Cu 3d": {"electrons_per_atom": 9.8, "centre_eV": -2.13, "lower_mark_eV": -3.8, "upper_mark_eV": -0.9}}, "states_at_the_fermi_level_per_eV_per_atom": 0.57, "mean_states_per_eV_per_atom_in_ranges_from_the_fermi_level": {"−1.5 to 0 eV": 2.0, "−0.3 to 0 eV": 1.02, "0 to 0.3 eV": 0.4, "0 to 1.5 eV": 0.35}, "shares_at_the_fermi_level_percent": {"Pd 4d": 50, "Cr 3d": 21, "Cu 3d": 13, "the rest": 15}, "states_at_the_fermi_level_per_eV_per_atom_of_its_element": {"Cr 3d": 1.47, "Pd 4d": 0.49, "Cu 3d": 0.22}}, "structure": {"cell": {"a": 7.25, "b": 4.359, "c": 10.512, "beta": 93.19}, "sites": [["Cr", "2a", 0, 0, 0], ["Pd", "2c", 0, 0, 0.5], ["Pd", "4i", 0.0006, 0, 0.2409], ["Pd", "4i", 0.3328, 0, 0.9166], ["Pd", "4i", 0.3358, 0, 0.6518], ["Cu", "4i", 0.3308, 0, 0.4077], ["Cu", "4i", 0.3349, 0, 0.1694]], "relaxed_in": "r²SCAN", "starting_structure": "a calculated one from the Alexandria database"}, "ground_state": {"method": "r²SCAN", "program": "our DFT code", "energy_above_hull_meV_per_atom": 58, "magnetic_order": "antiferromagnetic"}, "notes_on_the_results": {"notes": ["Within 1.5 eV of the Fermi level the density of states, per eV and atom and averaged over about 0.1 eV, is highest (3.78) at the lower end of that range. Within 1.5 eV of the Fermi level it is lowest (0.30) at +0.80 eV.", "The remaining notes are on the crystal's structure and ground state.", "The crystal's relaxation began in space group P-3m1 with 12 atoms in the primitive cell, and didn't keep that symmetry."]}, "run_times": {"this_property": ["Our DFT code, r²SCAN single point with density of states (24 atoms, 320 k-points, 2,250-point k-mesh for the density of states, spin-polarised): 8.9 min on 16 vCPUs (Intel Xeon)."]}}